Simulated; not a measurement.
{"formula": "C4H4ClN3", "space_group": "P2_1/c", "property": "relaxed structure and formation energy", "method": {"name": "r²SCAN+rVV10", "program": "dft", "known_error": "On molecular and organic crystals with hydrogen in our tests, none with a Hubbard U, it put 14 formation energies 0.1 eV per atom below their measured enthalpies, and made volumes 5% too small, on average. Its competing phases and elements may have used any of our builds. Put on one zero, their energies agreed within 0.13 meV per atom in nine of ten, but about one magnetic run in fifty ended in another state."}, "notes": ["The hull is built from a list of measured and predicted phases of these elements, in the same method. Most of those were relaxed by a learned potential and then loosely by DFT, which in a few left the potential's cell as it was.", "The formation energy leaves out zero-point energy, which matters with so much hydrogen, and in our tests those of compounds rich in N–H bonds lay 0.06 to 0.19 eV per atom below their measured enthalpies.", "The cohesive energy is relative to free atoms, and not to free molecules.", "An organic compound can lie far above the hull and still keep, since its bonds change only over high barriers.", "The groups are judged by their atoms' distances, and leave out bonds to metals.", "A label such as C1 counts that element's sites, in the structure's order.", "The formation energy is relative to graphite, H₂ molecules, N₂ molecules and Cl₂ molecules.", "In a crystal of molecules, the gap in r²SCAN+rVV10 was typically 35 to 45% narrower than by G₀W₀ in our tests."], "caution": "Some of these results are doubtful; see the notes after them.", "structure": {"cell": {"a": 7.057, "b": 6.555, "c": 10.996, "beta": 104.2}, "sites": [["C", "4e", 0.1772, 0.2181, 0.1331], ["C", "4e", 0.269, 0.1274, 0.7177], ["C", "4e", 0.2817, 0.5615, 0.0383], ["C", "4e", 0.3228, 0.5484, 0.1692], ["H", "4e", 0.0373, 0.5576, 0.6148], ["H", "4e", 0.1341, 0.0298, 0.2695], ["H", "4e", 0.2926, 0.151, 0.8179], ["H", "4e", 0.3906, 0.6744, 0.2274], ["N", "4e", 0.1263, 0.0395, 0.176], ["N", "4e", 0.1398, 0.2454, 0.0079], ["N", "4e", 0.1932, 0.0811, 0.4619], ["Cl", "4e", 0.3461, 0.7187, 0.4704]], "relaxed_in": "r²SCAN+rVV10", "before_relaxation": {"source": "a measured one from the Crystallography Open Database", "space_group": "P2_1/c", "cell": {"a": 7.524, "b": 6.589, "c": 11.175, "beta": 105.05}, "sites": [["C", "4e", 0.172, 0.2219, 0.133], ["C", "4e", 0.2647, 0.1271, 0.717], ["C", "4e", 0.2803, 0.5572, 0.0403], ["C", "4e", 0.3197, 0.5443, 0.1702], ["H", "4e", 0.0622, 0.5436, 0.6238], ["H", "4e", 0.1377, 0.0273, 0.2537], ["H", "4e", 0.287, 0.1455, 0.8021], ["H", "4e", 0.3804, 0.648, 0.2212], ["N", "4e", 0.1174, 0.0475, 0.1752], ["N", "4e", 0.1371, 0.2466, 0.0096], ["N", "4e", 0.1933, 0.0811, 0.4642], ["Cl", "4e", 0.3491, 0.7275, 0.4745]]}}, "values": {"formation_energy_eV_per_atom": -0.019, "energy_above_hull_meV_per_atom": 341, "cohesive_energy_eV_per_atom": 4.68, "band_gap_eV": 2.57, "gap_is_direct": true, "least_direct_gap_eV": 2.57, "density_g_per_cm3": 1.74, "volume_Å3_per_atom": 10.27, "magnetic_order": "none", "covalent_groups_of_non_metals_per_formula_unit": {"C4H4ClN3": 1}, "dimensions_of_bonding": 0, "is_polar": false, "nearest_neighbours_Å": {"H–N": 1.02, "C–H": 1.08, "C–N": 1.31, "C–Cl": 1.73}, "neighbours": {"C1": "2 N at 1.34 and 1.35 Å and 1 C at 1.42 Å", "C2 and C4": "1 H at 1.08 Å and 2 C at 1.36 to 1.42 Å (C–C–C 117 to 118°)", "C3": "1 N at 1.31 Å, 1 C at 1.40 Å (N–C–C 124°) and 1 Cl at 1.73 Å", "H1 and H2": "1 N at 1.02 Å, facing 1 N at 2.02 to 2.08 Å (N–H···N 165 to 179°)", "H3 and H4": "1 C at 1.08 Å", "N1": "2 H at 1.02 Å (120° apart) and 1 C at 1.34 Å", "N2 and N3": "1 N at 1.34 Å and 1 C at 1.31 to 1.35 Å (N–N–C 120°)", "Cl": "1 C at 1.73 Å"}, "lowest_mixture_of_other_formulas": [{"formula": "NH4Cl", "space_group": "P-43m", "share_of_atoms": 0.5, "formation_energy_eV_per_atom": -0.706, "structure_is_from": "the Materials Project"}, {"formula": "C", "share_of_atoms": 0.333}, {"formula": "N2", "space_group": "P4_2/mnm", "share_of_atoms": 0.167, "formation_energy_eV_per_atom": -0.047, "structure_is_from": "the Materials Project"}], "energy_above_that_mixture_meV_per_atom": 341}, "measured": ["Measured at 125 K: a = 7.524 Å, b = 6.589 Å, c = 11.175 Å and β = 105.05° (Gao, Acta Crystallographica E, 2007; COD 2215420). The relaxed volume is 7.8% smaller. In the measured cell, the relaxed fractional coordinates put every atom but H within 0.09 Å of its measured place, and every H within 0.21 Å. A measured place of H is often rough, above all where it was found with X-rays, which hardly see H and put it too near the atom that it is bonded to.", "Measured: volume 11.14 Å³/atom (125 K, diffraction)."], "notes_on_the_results": {"notes": ["DFT reaches this structure both by itself and after a learned potential has taken the relaxation's first steps. No distortion of lower symmetry was looked for, except any that an order of spins or orbitals brings, so the crystal may be unstable against one.", "Its volume ends 8% smaller and its cell's a ends 6% shorter than in the measured structure from which it began. The calculation leaves out thermal and zero-point expansion.", "The strongest bonds, judged by their lengths, form separate C₄H₄N₃Cl groups, and the shortest contact between those is H–N at 2.02 Å. Between atoms other than H it is N–N at 3.04 Å.", "Another structure of this formula, a measured one (COD 2233704) in space group P2_1/c too, made of separate C₄H₄N₃Cl molecules whose atoms are bonded differently, lies 94 meV per atom below the crystal. That structure has a formation energy of −0.114 eV per atom and 11.1 Å³ per atom, and is listed with 48 atoms in its primitive cell. On its own mesh of k-points, that structure's gap is 3.8 eV in r²SCAN+rVV10.", "The relaxed crystal is itself among the listed phases, and the Materials Project or the COD lists a sample in its space group.", "No moments survive from a start with parallel spins.", "The band gap is direct, at the zone-boundary point k = (0.5, 0, 0). The valence bands are as high at a point near k = (0.5, 0.24, −0.02), to within 0.01 eV. Here k is in the reciprocal axes of the conventional cell."]}, "run_times": {"relaxation_and_ground_state": ["The learned potential PET-MAD, first guess at the structure, which DFT may not use (48 atoms): 23 s on 4 vCPUs (AMD EPYC).", "r²SCAN+rVV10 single point, 2 runs (48 atoms, 18 k-points, spin-polarised): 6 to 13 s each on 16 vCPUs.", "r²SCAN+rVV10 relaxation, 5 runs (48 atoms): from 5 s (24 k-points, 2 steps) to 11 s (18 k-points, 13 steps) on 16 vCPUs (AMD EPYC), summing to 40 s.", "r²SCAN+rVV10 single point with band energies, 3 runs (48 atoms, 24 k-points): from 10 s (bands at 15 k-points) to 22 s (bands at 77 k-points) on 16 vCPUs (Intel Xeon), summing to 51 s.", "Together these used 31 vCPU-minutes."]}}